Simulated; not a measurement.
{"series": "Ions by the loss of CO from PtClₙ(CO)2, in the gas", "what_changes": "the number of Cl ligands, n", "about": "These values are gathered from the members' own records, and the series may have further members that aren't given here. A pair of members is compared in the methods that have both. The methods disagree on it if two put it in opposite orders, each by more than any stated margin, and it's otherwise too close to tell if one is within that margin. Signs are counted likewise. A percentage is null where the mean size is within the margin. Agreement between methods doesn't show that they're right.", "quantities": [{"quantity": "the threshold at 0 K of dissociative ionisation, in eV", "methods_and_checks": ["A threshold is the least energy that an electron has to bring for the parts at rest, with no barrier or resonance calculated, and a negative one means that the step gives out energy. Single points in PySCF, in a triple-zeta basis with diffuse functions (quadruple zeta for CCSD(T)), on ωB97X-D3(BJ) structures, with a shared spin–orbit shift and, unless the value is vertical, zero-point energy. A member may never have been made. Each ion has the lowest form that any start reached. Other isomers weren't searched for, and may lie lower. The check that follows covers only the members that are marked as within it. On 16 measured thresholds of dissociative ionisation (of halomethanes, three hydrides and three carbonyls), ωB97M-V is off by a mean of 0.25 eV (2.1%), which passes the limit of 3% that was set beforehand, as do its trends."], "members": [{"member": "e⁻ + Pt(CO)2 → Pt(CO)⁺ + CO + 2 e⁻", "note": "ωB97M-V is 0.44 eV from CCSD(T) for this value, so the main value is unsure.", "ωB97M-V": 10.85, "PBE0-D3(BJ)": 11.36, "r²SCAN-D4": 11.75, "B2GP-PLYP-D3(BJ)": 11.49, "CCSD(T)": 11.29}, {"member": "e⁻ + PtCl(CO)2 → PtCl(CO)⁺ + CO + 2 e⁻", "ωB97M-V": 10.7, "PBE0-D3(BJ)": 11.01, "r²SCAN-D4": 11.23, "B2GP-PLYP-D3(BJ)": 10.92, "CCSD(T)": 10.72}, {"member": "e⁻ + PtCl2(CO)2 → PtCl2(CO)⁺ + CO + 2 e⁻", "ωB97M-V": 11.61, "PBE0-D3(BJ)": 11.62, "r²SCAN-D4": 11.55, "B2GP-PLYP-D3(BJ)": 11.68, "CCSD(T)": 11.65}], "agreement": {"margin": 0.05, "all methods": {"on_each_member's_sign": {"agree": 3, "disagree": 0}, "on_each_pair's_order": {"agree": 2, "disagree": 1}}, "PBE0-D3(BJ) against ωB97M-V": {"on_each_member's_sign": {"agree": 3, "disagree": 0}, "on_each_pair's_order": {"agree": 3, "disagree": 0}, "mean_difference": 0.277, "mean_absolute_difference_as_percent_of_the_mean_size": 2.5, "mean_absolute_difference_in_changes_between_members_as_percent_of_their_mean_size": 54.9}, "r²SCAN-D4 against ωB97M-V": {"on_each_member's_sign": {"agree": 3, "disagree": 0}, "on_each_pair's_order": {"agree": 2, "disagree": 1}, "mean_difference": 0.457, "mean_absolute_difference_as_percent_of_the_mean_size": 4.5, "mean_absolute_difference_in_changes_between_members_as_percent_of_their_mean_size": 105.5}, "B2GP-PLYP-D3(BJ) against ωB97M-V": {"on_each_member's_sign": {"agree": 3, "disagree": 0}, "on_each_pair's_order": {"agree": 3, "disagree": 0}, "mean_difference": 0.31, "mean_absolute_difference_as_percent_of_the_mean_size": 2.8, "mean_absolute_difference_in_changes_between_members_as_percent_of_their_mean_size": 62.6}, "CCSD(T) against ωB97M-V": {"on_each_member's_sign": {"agree": 3, "disagree": 0}, "on_each_pair's_order": {"agree": 3, "disagree": 0}, "mean_difference": 0.167, "mean_absolute_difference_as_percent_of_the_mean_size": 1.5, "mean_absolute_difference_in_changes_between_members_as_percent_of_their_mean_size": 46.2}}}, {"quantity": "the threshold at 0 K of dissociative attachment, with the electron on what remains, in eV", "methods_and_checks": ["A threshold is the least energy that an electron has to bring for the parts at rest, with no barrier or resonance calculated, and a negative one means that the step gives out energy. Single points in PySCF, in a triple-zeta basis with diffuse functions (quadruple zeta for CCSD(T)), on ωB97X-D3(BJ) structures, with a shared spin–orbit shift and, unless the value is vertical, zero-point energy. A member may never have been made. Each ion has the lowest form that any start reached. Other isomers weren't searched for, and may lie lower. Thresholds of attachment aren't checked against measurements."], "members": [{"member": "e⁻ + Pt(CO)2 → Pt(CO)⁻ + CO", "ωB97M-V": 0.99, "PBE0-D3(BJ)": 1.05, "r²SCAN-D4": 1.02, "B2GP-PLYP-D3(BJ)": 0.95, "CCSD(T)": 0.8}, {"member": "e⁻ + PtCl(CO)2 → PtCl(CO)⁻ + CO", "ωB97M-V": -2.52, "PBE0-D3(BJ)": -2.34, "r²SCAN-D4": -2.26, "B2GP-PLYP-D3(BJ)": -2.72, "CCSD(T)": -2.78}, {"member": "e⁻ + PtCl2(CO)2 → PtCl2(CO)⁻ + CO", "ωB97M-V": -1.45, "PBE0-D3(BJ)": -1.22, "r²SCAN-D4": -1.19, "B2GP-PLYP-D3(BJ)": -1.3, "CCSD(T)": -1.41}], "agreement": {"margin": 0.05, "all methods": {"on_each_member's_sign": {"agree": 3, "disagree": 0}, "on_each_pair's_order": {"agree": 3, "disagree": 0}}, "PBE0-D3(BJ) against ωB97M-V": {"on_each_member's_sign": {"agree": 3, "disagree": 0}, "on_each_pair's_order": {"agree": 3, "disagree": 0}, "mean_difference": 0.157, "mean_absolute_difference_as_percent_of_the_mean_size": 9.5, "mean_absolute_difference_in_changes_between_members_as_percent_of_their_mean_size": 4.8}, "r²SCAN-D4 against ωB97M-V": {"on_each_member's_sign": {"agree": 3, "disagree": 0}, "on_each_pair's_order": {"agree": 3, "disagree": 0}, "mean_difference": 0.183, "mean_absolute_difference_as_percent_of_the_mean_size": 11.1, "mean_absolute_difference_in_changes_between_members_as_percent_of_their_mean_size": 6.6}, "B2GP-PLYP-D3(BJ) against ωB97M-V": {"on_each_member's_sign": {"agree": 3, "disagree": 0}, "on_each_pair's_order": {"agree": 3, "disagree": 0}, "mean_difference": -0.03, "mean_absolute_difference_as_percent_of_the_mean_size": 7.9, "mean_absolute_difference_in_changes_between_members_as_percent_of_their_mean_size": 10.0}, "CCSD(T) against ωB97M-V": {"on_each_member's_sign": {"agree": 3, "disagree": 0}, "on_each_pair's_order": {"agree": 3, "disagree": 0}, "mean_difference": -0.137, "mean_absolute_difference_as_percent_of_the_mean_size": 9.9, "mean_absolute_difference_in_changes_between_members_as_percent_of_their_mean_size": 8.5}}}]}